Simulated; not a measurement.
{"formula": "LiHgSCl", "space_group": "R3m", "property": "relaxed structure and formation energy", "method": {"name": "r²SCAN+rVV10", "program": "dft"}, "notes": ["A learned potential took the relaxation's first steps, and DFT finished it. No distortion of lower symmetry was looked for, except any that an order of spins or orbitals brings, so the crystal may be unstable against one.", "The values with spin–orbit coupling rest on a further run, with no atom moved. All the others leave it out.", "The hull is built from a list of measured and predicted phases of these elements, in the same method. Most of those were relaxed by a learned potential and then loosely by DFT, which in a few left the potential's cell as it was.", "Our list of phases has no other structure of this formula, so none was compared.", "Without spin–orbit coupling, a narrow gap in r²SCAN+rVV10 of a compound of Sb, Te, Hg or Tl can be too wide as well as too narrow."], "structure": {"cell": {"a": 4.156, "c": 19.087}, "sites": [["Li", "3a", 0, 0, 0], ["Hg", "3a", 0, 0, 0.4907], ["S", "3a", 0, 0, 0.1288], ["Cl", "3a", 0, 0, 0.64]], "relaxed_in": "r²SCAN+rVV10", "before_relaxation": {"source": "a calculated one from the Alexandria database", "space_group": "R3m", "cell": {"a": 4.201, "c": 19.776}, "sites": [["Li", "3a", 0, 0, 0], ["Hg", "3a", 0, 0, 0.491], ["S", "3a", 0, 0, 0.1269], ["Cl", "3a", 0, 0, 0.6378]]}}, "values": {"formation_energy_eV_per_atom": -1.074, "energy_above_hull_meV_per_atom": 110, "cohesive_energy_eV_per_atom": 2.76, "band_gap_eV": 0.81, "gap_is_direct": true, "least_direct_gap_eV": 0.81, "density_g_per_cm3": 4.8, "volume_Å3_per_atom": 23.79, "magnetic_order": "none", "formation_energy_with_spin_orbit_eV_per_atom": -1.08, "band_gap_with_spin_orbit_eV": 0.77, "least_direct_gap_with_spin_orbit_eV": 0.77, "dimensions_of_bonding": 3, "is_polar": true, "nearest_neighbours_Å": {"Li–Cl": 2.45, "Hg–S": 2.46, "Li–S": 2.46}, "neighbours": {"Li": "3 Cl at 2.45 Å and 1 S at 2.46 Å [LiCl₃S, with angles of 102 and 116°]", "Hg": "3 S at 2.46 Å and 1 Cl at 2.85 Å [HgS₃Cl, with angles of 103 and 115°]", "S": "1 Li at 2.46 Å and 3 Hg at 2.46 Å", "Cl": "3 Li at 2.45 Å and 1 Hg at 2.85 Å"}, "shortest_distances_of_other_pairs_Å": {"Li–Hg": 3.84}, "lowest_mixture_of_other_formulas": [{"formula": "LiCl", "space_group": "Fm-3m", "share_of_atoms": 0.5, "formation_energy_eV_per_atom": -2.126, "structure_is_from": "the Materials Project"}, {"formula": "HgS", "space_group": "P3_221", "share_of_atoms": 0.5, "formation_energy_eV_per_atom": -0.242, "structure_is_from": "the Materials Project"}], "energy_above_that_mixture_meV_per_atom": 110}, "notes_on_the_results": {"notes": ["Through its 1 S and 3 Cl, Li shares corners with 6 Li (Li–Cl–Li 116°) and 6 Hg. Through its 3 S and 1 Cl, Hg shares corners with 6 Li and 6 Hg (Hg–S–Hg 115°).", "The formation energy is relative to bcc Li, solid Hg, orthorhombic S₈ and Cl₂ molecules.", "No moments survive from a start with parallel spins.", "The band gap is direct, at Γ."], "on_the_method": {"known_error": "On compounds with a large volume per atom in our tests, it missed measured formation enthalpies by 0.06 eV per atom and volumes by 1.7% on average. Its competing phases and elements may have used any of our builds. Put on one zero, their energies agreed within 0.13 meV per atom in nine of ten, but about one magnetic run in fifty ended in another state."}}, "run_times": {"relaxation_and_ground_state": ["The learned potential PET-MAD, first guess at the structure, which DFT may not use (4 atoms): 9 s on 4 vCPUs (AMD EPYC).", "r²SCAN+rVV10 single point, 3 runs (4 atoms): from 8 s (108 k-points, spin-polarised) to 9 s (512 k-points) on 4 vCPUs (Intel Xeon), summing to 25 s.", "r²SCAN+rVV10 relaxation, 2 runs (4 atoms): 16 s (196 k-points, 7 steps) and 17 s (500 k-points, 6 steps) on 4 vCPUs (Intel Xeon).", "r²SCAN+rVV10 single point with band energies, 2 runs (4 atoms, 256 k-points): 7 s (bands at 13 k-points) and 10 s (bands at 150 k-points) on 4 vCPUs (Intel Xeon).", "r²SCAN+rVV10+SOC single point with band energies (4 atoms, 196 k-points, bands at 7 k-points): 12 s on 4 vCPUs (Intel Xeon).", "Together these used 6.4 vCPU-minutes."]}}